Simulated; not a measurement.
{"formula": "La2Ni3CuGa4", "space_group": "P-4m2", "property": "electric field gradients and quadrupole couplings", "method": {"name": "r²SCAN", "program": "our DFT code", "known_error": "In our tests on 74 crystals, 83 quadrupole couplings of various elements lay typically 10% from the measured ones, and within 25% four times in five, though small ones can be far off."}, "notes": ["The gradients are for atoms at rest. Vzz is the tensor's principal value of largest size. A coupling is the size of eQVzz/h, for the isotope's tabulated quadrupole moment Q (Stone, IAEA, INDC(NDS)-0833, 2021). A site's number counts its element's sites in the structure's order."], "caution": "Some of these results are doubtful; see the notes after them.", "values": {"sites": {"La": {"Vzz_1e21_V_per_m2": 4.48, "asymmetry": 0.39, "isotope": "139La", "quadrupole_coupling_size_MHz": 22.3, "highest_NQR_line_MHz": 4.71}, "Ni1": {"Vzz_1e21_V_per_m2": 2.06, "asymmetry": 0.0, "isotope": "61Ni", "quadrupole_coupling_size_MHz": 8.08, "highest_NQR_line_MHz": 4.04}, "Ni2": {"Vzz_1e21_V_per_m2": -1.25, "asymmetry": 0.4, "isotope": "61Ni", "quadrupole_coupling_size_MHz": 4.89, "highest_NQR_line_MHz": 2.51}, "Cu": {"Vzz_1e21_V_per_m2": 2.68, "asymmetry": 0.0, "Vzz_axis": "along c", "isotope": "63Cu", "quadrupole_coupling_size_MHz": 14.3, "highest_NQR_line_MHz": 7.13}, "Ga1": {"Vzz_1e21_V_per_m2": -2.19, "asymmetry": 0.0, "isotope": "69Ga", "quadrupole_coupling_size_MHz": 9.07, "highest_NQR_line_MHz": 4.53}, "Ga2": {"Vzz_1e21_V_per_m2": -1.84, "asymmetry": 0.0, "isotope": "69Ga", "quadrupole_coupling_size_MHz": 7.59, "highest_NQR_line_MHz": 3.79}, "Ga3": {"Vzz_1e21_V_per_m2": -1.22, "asymmetry": 0.64, "isotope": "69Ga", "quadrupole_coupling_size_MHz": 5.03, "highest_NQR_line_MHz": 2.68}}}, "structure": {"cell": {"a": 4.26, "c": 9.684}, "sites": [["La", "2g", 0, 0.5, 0.2481], ["Ni", "1a", 0, 0, 0], ["Ni", "2g", 0, 0.5, 0.6269], ["Cu", "1b", 0.5, 0.5, 0], ["Ga", "1c", 0.5, 0.5, 0.5], ["Ga", "1d", 0, 0, 0.5], ["Ga", "2g", 0, 0.5, 0.8761]], "relaxed_in": "r²SCAN", "starting_structure": "a calculated one from the Alexandria database"}, "ground_state": {"method": "r²SCAN", "program": "our DFT code", "energy_above_hull_meV_per_atom": 20, "magnetic_order": "none"}, "notes_on_the_results": {"notes": ["By Löwdin's projections, Cu's d orbitals hold 9.69 electrons, and dxy + dx²−y² − (dxz + dyz)/2 − dz² is 0.00, with z along the axis of Vzz. These counts move charge from anions to cations, so they compare only between sites with like neighbours, and to about 0.03 electron. A positive imbalance makes Vzz more positive, but uneven p orbitals, which aren't counted, often outweigh it.", "The gradient at Ni1 and Ni2 is less sure than the known error says. In our repeats of gradients over 0.3 × 10²¹ V/m² that passed our other checks, our DFT code's and VASP's sizes differed by over a quarter at 17 of 48 sites of Ni and 12 of 44 of Ir, against 4% of all others.", "At La, Ni1, Ni2, Ga1, Ga2 and Ga3, a coarser mesh of k-points may change the gradient by up to a quarter, or by 0.04 × 10²¹ V/m² where it is small."]}, "run_times": {"this_property": ["Our DFT code, r²SCAN single point with electric field gradients, 2 runs (10 atoms): 30 s (1,152 k-points) and 41 s (2,250 k-points) on 16 vCPUs (AMD EPYC).", "Our DFT code, r²SCAN single point (10 atoms, 486 k-points): 60 s on 4 vCPUs (AMD EPYC).", "Together these used 23 vCPU-minutes."]}}